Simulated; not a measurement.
{"formula": "Cu2NiSnS4", "space_group": "C2", "property": "plasma frequency and Fermi velocity", "method": {"name": "r²SCAN", "program": "The DFT code and BoltzTraP2 26.3.1", "known_error": "In our tests on 28 metals, its plasma frequencies missed the measured ones by 13% in the median and were mostly too high, most of all in the magnets Fe and FeSn, at 1.7 and 2.6 times the measured."}, "notes": ["BoltzTraP2 interpolated the bands from 516 irreducible k-points. The sums over the Fermi surface are at 300 K, without spin–orbit coupling. The plasma frequency is Drude's, unscreened. All electrons are taken to have one mean free path λ, which isn't calculated. Correlations that make electrons heavier are left out.", "These are the figures of the magnetic order that is given, and can change much with that order.", "The remaining notes are on the crystal's structure and ground state.", "Without a U, r²SCAN can turn an insulating sulfide or selenide with moments into a metal, as r²SCAN did GaV₄S₈ in our tests, though most such metals had no gap in HSE06 either.", "r²SCAN can give a metal moments that are too large, or that the real one lacks, and can choose the wrong order."], "caution": "Some of these results are doubtful; see the notes after them.", "structure": {"cell": {"a": 11.862, "b": 5.249, "c": 5.423, "beta": 115.25}, "sites": [["Cu", "4c", 0.2463, 0, 0.2382], ["Ni", "2a", 0, 0.5341, 0], ["Sn", "2b", 0, 0.0143, 0.5], ["S", "4c", 0.1272, 0.2725, 0.8998], ["S", "4c", 0.1348, 0.7337, 0.3816]], "relaxed_in": "r²SCAN", "starting_structure": "a calculated one from the Alexandria database"}, "values": {"plasma_frequency_eV": 0.98, "rms_fermi_velocity_1e5_m_per_s": 2.57, "resistivity_times_mean_free_path_1e-16_ohm_m2": 145, "lowest_plasma_frequency_eV": 0.4, "highest_plasma_frequency_eV": 1.43, "resistivity_times_mean_free_path_along_best_axis_1e-16_ohm_m2": 76.2, "resistivity_times_mean_free_path_along_worst_axis_1e-16_ohm_m2": 624}, "ground_state": {"method": "r²SCAN", "program": "dft", "energy_above_hull_meV_per_atom": 18, "magnetic_order": "antiferromagnetic"}, "notes_on_the_results": {"notes": ["The plasma frequency is 1.43 eV at 22° from the normal to the ab plane, 0.81 along b and 0.40 at 3° from [10−1], with a root mean square of 0.98. On their own k-mesh, these sums have 0.11 states per eV and atom at the Fermi level.", "The resistivity times λ is 76.2 × 10⁻¹⁶ Ω m² at 25° from the normal to the ab plane, 167 along b and 624 at 6° from [10−1], with a harmonic mean of 145.", "In this method it has few carriers, whose number rests on a slight overlap of the bands, so these figures are only rough.", "The remaining notes are on the crystal's structure and ground state.", "The crystal's relaxation began in space group I-42m with 8 atoms in the primitive cell, and didn't keep that symmetry."]}, "run_times": {"this_property": ["r²SCAN single point with band energies, 6 runs (16 atoms, 320 k-points, spin-polarised): from 59 s (bands at 258 k-points) to 3.1 min (bands at 221 k-points) on 16 vCPUs, summing to 13 min.", "BoltzTraP2, band interpolation and Boltzmann transport, 3 runs (16 atoms, 10 bands): from 3 s (221 irreducible k-points) to 4 s (516 irreducible k-points) on 4 vCPUs (AMD EPYC), summing to 11 s.", "Together these used 3.4 vCPU-hours."]}}